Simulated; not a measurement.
{"material": "amorphous Zr₀.₆Ca₀.₄O₁.₆ on InGaP₂", "family": "amorphous insulators on silicon, germanium and other cubic channels", "design": {"channel": "InGaP2", "host": "Zr", "guest": "Ca", "share": 0.4, "nitrogen": 0}, "what": "band alignment of amorphous Zr₀.₆Ca₀.₄O₁.₆ and InGaP₂(001), as the mean of 10 stacks", "method": "A stack is periodic, with two abrupt interfaces on InGaP₂(001), and has no native oxide, interlayer, hydrogen or fixed charge. Both of the channel's faces end in Ga and In. The insulator has just enough extra anions to take the electrons of the faces' cut bonds. The channel is an unstrained, ordered cell of eight atoms, and not a random alloy. The insulator was melted and quenched between the faces by the learned potential PET-MAD, with every mass set to 25 u, under restraints that keep the channel whole, its back bonds free of anions, the anions apart and the film unpolarised. Then r²SCAN relaxed it for up to about eight steps at one k-point, with the channel's inner planes held, and lined up the two sides by the potentials at their atoms. The insulator's edges are medians over 6 cells of the glass alone, which PET-MAD quenched and r²SCAN relaxed. They are from PBE0 with 1/ε∞ of exact exchange, in one snapshot of PET-MAD's zero-point and 300 K vibrations. The channel's edges are HSE06's at r²SCAN's lattice, with the valence edge raised as spin–orbit coupling raises r²SCAN's. The code is our DFT code, but for the channel's lattice and spin–orbit shift and the glass's ε∞, which are VASP's. The optical permittivity is from r²SCAN in VASP.", "check_against_measurements": {"summary": "This method failed its check, against internal photoemission from one group on 12 channels and photoemission from seven groups on silicon. Between channels, a change in the insulator's conduction edge over the channel's valence edge was 0.68 eV off (root mean square), where 0.5 was allowed and predicting no change gives 0.70. A change of insulator was 0.69 eV off for electrons, against 0.64, and 0.87 for holes, against 0.92. Without silica, both were about twice as far off as predicting no change. Against internal photoemission, the conduction edges of insulators other than silica lay 0.5 eV too low on silicon, on average, and 0.5 eV too high on germanium. Barriers for holes were 0.7 eV too high on average, and Al₂O₃'s and HfO₂'s on silicon 0.9 to 2.3 eV too high. Nine of the alloy channels weren't compared, SiGe among them. The channel's gap, which the barrier for electrons subtracts, is unchecked, as are the density, the permittivity and the bonds.", "properties": {}}, "caveats": ["The potential feels no long-range field, and it sets where the ions near the interface end up, and so the interface's dipole. Melting eight pairs again in r²SCAN moved their mean barriers by up to 0.7 eV, and the standard errors leave that out.", "A stack has a gap if r²SCAN gives it over 0.3 eV at its one k-point. The others are averaged in, and the mean is unsound if they are the majority.", "By our own rule, a cell is partly crystallised if its cations' strongest Bragg peak is over half a perfect crystal's. Glassy ones have 0.15 to 0.4 of it, and some lie between.", "The hybrid's gaps of these glasses can miss those of real films by about 2 eV either way. Silica's is 9.9 eV against a measured 8.9 (Afanas'ev and Stesmans, 2000)."], "percent_of_stacks_with_a_gap": 100.0, "channel_gap_ev": 1.741, "values": {"electron_barrier_ev": 1.69, "hole_barrier_ev": 2.365, "insulator_gap_ev": 5.796, "density_g_cm3": 4.273, "optical_permittivity": 3.805}, "standard_errors_of_sampling": {"electron_barrier_ev": 0.102, "hole_barrier_ev": 0.119, "insulator_gap_ev": 0.11, "density_g_cm3": 0.042, "optical_permittivity": 0.027}, "standard_deviation_between_stacks_ev": 0.273, "with_the_glass_edges_from": {"r2scan": {"electron_barrier_ev": 1.107, "hole_barrier_ev": 1.386}, "hse06": {"electron_barrier_ev": 1.437, "hole_barrier_ev": 2.088}, "dielectric_dependent_pbe0_at_rest": {"electron_barrier_ev": 1.846, "hole_barrier_ev": 2.552}}, "partly_crystallised_but_counted_with_the_rest": {"stacks": "0 of 10", "cells_of_the_glass": "0 of 6"}, "definitions": "The barrier for holes is the channel's valence edge less the insulator's, and that for electrons is the insulator's conduction edge less the channel's. By our own rule, the glass's valence edge passes over one filled level for every 20 anions, which in oxides usually puts it 0.2 to 0.7 eV under the highest, and with nitrogen can put it further. Its conduction edge passes over up to as many empty levels that are spread over fewer than ten atoms.", "run_times": ["r²SCAN and HSE06 on the channel's crystal in our DFT code (8 atoms): 85 s on 16 vCPUs (Intel Xeon).", "melt, quench and vibrations of the glass with PET-MAD, 6 runs (104 atoms): 931 to 984 s each on 4 vCPUs (Intel Xeon).", "r²SCAN relaxation of the glass in our DFT code, 6 runs (104 atoms): 106 to 472 s each on 16 vCPUs (AMD EPYC, Intel Xeon).", "levels of the glass in our DFT code, once with HSE06 and twice with dielectric-dependent PBE0, 6 runs (104 atoms): 231 to 384 s each on 16 vCPUs (AMD EPYC).", "melt and quench of the insulator on the channel with PET-MAD, 10 runs (230 atoms): 669 to 1,223 s each on 16 vCPUs (AMD EPYC, Intel Xeon).", "r²SCAN relaxation of the stack in our DFT code, 10 runs (230 atoms): 146 to 464 s each on 16 vCPUs (AMD EPYC, Intel Xeon)."]}